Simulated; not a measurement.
{"formula": "S2O6I2F2", "space_group": "P2_12_12_1", "property": "Bader charges", "method": {"name": "r²SCAN+rVV10, with Bader's analysis of the density", "program": "our DFT code", "known_error": "In our tests on over 100 crystals, our DFT code's and VASP's mean charges of an element differed by 0.01 e in the median, and by about 0.3 e at most, in perchlorates, where our DFT code's match a calculation with all the electrons."}, "notes": ["Sites are numbered by element in the order of the structure's list, and are given only where an element's atoms differ by 0.05 e or more.", "A Bader charge is not an oxidation state: in a salt it's usually smaller, and in an alloy it also counts how the atoms share the space.", "Our own script averages the atoms' charges, and gives any maximum of the density on a bond between two like atoms of a non-metal or metalloid to those atoms.", "The values leave out spin–orbit coupling.", "The remaining notes are on the crystal's structure and ground state.", "The gap in r²SCAN+rVV10 is typically 20 to 30% too narrow, by our tests.", "With spin–orbit coupling a gap in r²SCAN+rVV10 is usually too narrow, so it needn't be nearer the real one than the gap without."], "caution": "The crystal's structure or ground state is in some doubt; see the notes after the results.", "structure": {"cell": {"a": 5.308, "b": 11.76, "c": 13.518}, "sites": [["S", "4a", 0.0588, 0.1752, 0.1587], ["S", "4a", 0.1719, 0.6014, 0.9922], ["I", "4a", 0.0646, 0.0413, 0.8375], ["I", "4a", 0.2101, 0.1826, 0.6923], ["O", "4a", 0.0422, 0.2766, 0.2309], ["O", "4a", 0.0077, 0.6635, 0.0565], ["O", "4a", 0.0918, 0.5814, 0.3114], ["O", "4a", 0.0658, 0.408, 0.5205], ["O", "4a", 0.1547, 0.6332, 0.8863], ["O", "4a", 0.1837, 0.8378, 0.6328], ["F", "4a", 0.071, 0.4768, 0.9938], ["F", "4a", 0.0759, 0.7272, 0.434]], "relaxed_in": "r²SCAN+rVV10", "starting_structure": "a calculated one from the Materials Project"}, "values": {"mean_charges_e": {"S": 4.03, "I": 0.67, "O": -1.33, "F": -0.72}, "charges_of_unlike_sites_e": {"I1": 0.31, "I2": 1.04, "O1": -1.23, "O2": -1.37, "O3": -1.36, "O4": -1.35, "O5": -1.31, "O6": -1.34}, "mean_basin_volumes_Å3": {"S": 3.8, "I": 35.5, "O": 16.8, "F": 15.9}}, "ground_state": {"method": "r²SCAN+rVV10", "program": "our DFT code", "energy_above_hull_meV_per_atom": 0, "magnetic_order": "none"}, "notes_on_the_results": {"notes": ["The remaining notes are on the crystal's structure and ground state.", "The ground state's band edges weren't searched for again with spin–orbit coupling, so its gap with that may be too wide."]}, "run_times": {"this_property": ["Our DFT code, r²SCAN+rVV10 single point with Bader charges (48 atoms, 60 k-points): 70 s on 16 vCPUs (AMD EPYC)."]}}